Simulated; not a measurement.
{"formula": "Rb3Co2Br8", "space_group": "R-3m", "property": "magnetic ground state among collinear orders", "method": {"name": "r²SCAN+U+rVV10 (U = 2.3 eV on Co)", "program": "dft", "known_error": "On oxides and halides with a U in our tests, it told rightly whether a magnet has a net moment or is an antiferromagnet in 158 of 184, missed measured ordered moments by 0.3 μB on average, and gave an order to 10 of 11 that really have none. Its competing phases and elements may have used any of our builds. Put on one zero, their energies agreed within 0.13 meV per atom in nine of ten, but about one magnetic run in fifty ended in another state."}, "notes": ["The moments are spins alone, and a site's is that within a sphere whose radius is about 0.4 of its atom's shortest bond.", "A label such as Br2 counts that element's sites, in the structure's order.", "The polarisation is averaged over about 0.1 eV."], "caution": "Some of these results are doubtful; see the notes after them.", "structure": {"cell": {"a": 7.26, "c": 28.613}, "sites": [["Rb", "3a", 0, 0, 0], ["Rb", "6c", 0, 0, 0.2065], ["Co", "6c", 0, 0, 0.4045], ["Br", "6c", 0, 0, 0.3218], ["Br", "18h", 0.1597, 0.8403, 0.1038]], "relaxed_in": "r²SCAN+U+rVV10 (U = 2.3 eV on Co)", "starting_structure": "a calculated one from the Alexandria database"}, "values": {"magnetic_order": "ferromagnetic", "kind_of_order_is_decided_in_this_method": false, "net_moment_μB_per_formula_unit": 5.0, "magnetisation_T": 0.13, "site_moments_μB": {"Co": 2.49, "Br2": -0.04}, "spin_polarisation_at_fermi_level_percent": 94, "whole_band_gap_of_the_insulating_spin_eV": 3.04, "list_of_orders": [{"order": "spins opposed in none of the Co–Co pairs at 5.46 Å and all at 5.84 Å", "energy_meV_per_magnetic_atom": -0.6}, {"order": "spins opposed in all of the Co–Co pairs at 5.46 Å and none at 5.84 Å", "energy_meV_per_magnetic_atom": -0.5}, {"order": "parallel spins", "energy_meV_per_magnetic_atom": 0}, {"order": "spins opposed in all of the Co–Co pairs at 5.46 Å and all at 5.84 Å", "energy_meV_per_magnetic_atom": 0.2}]}, "ground_state": {"method": "r²SCAN+U+rVV10", "program": "dft", "energy_above_hull_meV_per_atom": 68}, "notes_on_the_results": {"notes": ["By their coarse meshes of k-points, the list's energies can be several meV off.", "The magnetic order is undecided, since the lowest states are too close to rank with confidence. One of them has opposed spins and no net moment, and the values are for another.", "This is the lowest state found from 12 collinear starts. The list's distances and energies, per Co, are from rougher runs with fewer k-points, on the structure relaxed from parallel spins. With the full k-points, and relaxed only where that promised a gain, the best other state lies 0.4 meV per Co higher. The list leaves out further states, from +25 up.", "The electrons with a U may settle in several states, and this is the lowest that a search found in this cell.", "It is a half-metal, with its gap in the minority spin. The polarisation's average reaches an edge of that gap, so the polarisation isn't a half-metal's 100% in the other spin, and the crystal may only be near one.", "The crystal comes out as a metal with its U, which suits insulators: a U favours moments, and an order of charges or orbitals that would open a gap can be missed."]}}